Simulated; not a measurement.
{"formula": "Li2BeCl4", "space_group": "Pnma", "property": "large polarons", "method": {"name": "r²SCAN, by Fröhlich's model and Feynman's solution of it, from the band masses, the Born charges and the vibrations at Γ", "program": "dft", "known_error": "In our tests on six simple semiconductors and halides, the electrons' coupling lay within 20% of the value that follows from measurements in five (listed by Devreese, arXiv:cond-mat/0004497) and was half of it in CuCl (whose measured phonon we took from memory), and holes, edges of d or f bands and compounds of Pb, Bi or Po weren't tested."}, "notes": ["Masses are in electron masses, at the polar phonons' energy from each band edge, and α is the Fröhlich coupling. The model leaves out short-range forces, which can trap a carrier whatever its α.", "Here k is in the reciprocal vectors of the cell that is given.", "The remaining notes are on the crystal's structure and ground state.", "The gap of a halide in r²SCAN is typically 25 to 35% too narrow, by our tests."], "values": {"electron_frohlich_coupling": 2.86, "electron_polaron_binding_meV": 140, "electron_polaron_mass_m_e": 0.9, "hole_frohlich_coupling": 5.67, "hole_polaron_binding_meV": null, "hole_polaron_mass_m_e": null, "mean_longitudinal_polar_phonon_meV": 47}, "structure": {"cell": {"a": 12.469, "b": 7.301, "c": 5.792}, "sites": [["Li", "4a", 0, 0, 0], ["Li", "4c", 0.2317, 0.25, 0.4904], ["Be", "4c", 0.4114, 0.25, 0.8967], ["Cl", "4c", 0.0633, 0.25, 0.7389], ["Cl", "4c", 0.4096, 0.25, 0.2426], ["Cl", "8d", 0.1633, 0.5269, 0.2571]], "relaxed_in": "r²SCAN", "starting_structure": "a calculated one from the Materials Cloud three-dimensional crystals database, as copied in the data set Massive Atomic Diversity"}, "ground_state": {"method": "r²SCAN", "program": "dft", "energy_above_hull_meV_per_atom": 0, "magnetic_order": "none"}, "notes_on_the_results": {"notes": ["ε∞ is 2.73 and ε₀ is 7.60, and 1/ε∞ − 1/ε₀, as a mean over directions, is 0.234. The longitudinal polar modes that screen most lie between 31 and 77 meV.", "Electrons, at Γ: the conductivity mass is 0.50, and α uses ⟨√m⟩² = 0.50. Summed over the polar modes, α is 2.86, and with a mean phonon of 47 meV the length √(ħ/2mω) is 12.7 Å. The polaron is bound by 140 meV, and its mass is 0.90.", "Holes, at Γ: the conductivity mass is 2.1, and α uses ⟨√m⟩² = 2.0. Summed over the polar modes, α is 5.67, and with a mean phonon of 47 meV the length √(ħ/2mω) is 6.4 Å. The polaron is bound by 298 meV, and its mass is 14. The polaron's binding and mass count as no value, since so strongly coupled a carrier may well trap itself and hop, which a large polaron's model doesn't describe. Another valley at a point near k = (0, 0, 0.42), 0.11 eV further from the gap, is left out."]}, "run_times": {"this_property": ["r²SCAN DFPT Γ-point phonons, permittivity and Born charges with their ground state (28 atoms, 16 k-points, further k-points of its own for the field's response): 97 s on 16 vCPUs (Intel Xeon).", "r²SCAN single point with band energies (28 atoms, 16 k-points, bands at 56 k-points): 21 s on 16 vCPUs (Intel Xeon).", "r²SCAN single point with band energies, 3 runs (28 atoms, 16 k-points): from 18 s (bands at 8 k-points) to 26 s (bands at 4 k-points) on 4 vCPUs (Intel Xeon), summing to 63 s.", "Together these used 36 vCPU-minutes."]}}